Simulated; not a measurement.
{"formula": "Ti5Ga2Sn", "space_group": "I4/mcm", "property": "orbital make-up of the electronic states", "method": {"name": "r²SCAN, with Löwdin's projections of the states", "program": "our DFT code", "known_error": "In our tests on 61 crystals, our DFT code and VASP agreed within 0.05 eV on a centre and 1 point on a share nine times in ten, but another choice of orbitals often changes a share by 10 to 60% of itself, and typically moves a centre by 0.1 eV, or by 0.3 for an early metal's d and 0.7 for a metal's p."}, "notes": ["Our DFT code projects the states on free atoms' orbitals, made orthogonal by Löwdin's method, and our own script averages over energy, so counts and shares are approximate.", "A shell's centre is the mean energy of the middle 80% of its filled states, over all its element's atoms, and its marks are the means around their 10% and 90% points. Its count includes its share of the bonds, so a formally empty shell has one too.", "Energies are from the Fermi level, and states are counted down to −17 eV. A shell may have gaps between its marks, so its centre is a mean and needn't be a level. Weight in a distant band can pull a mark far out, and the centre too.", "Densities of states are of both spins, and are converged to about 5%, except beside narrow peaks and in dips. Those at the Fermi level are averaged over about 0.1 eV, so beside a steep edge they take in its tail.", "The rest of the states lies in shells that aren't named, such as most elements' outer s, or in no orbital, as between the atoms. Most metals' empty p shells aren't projected on, so their neighbours' counts and shares take in part of that weight.", "These states are calculated without spin–orbit coupling, which would split Sn 5p.", "The remaining notes are on the crystal's structure and ground state.", "r²SCAN can give a metal moments that are too large, or that the real one lacks, and can choose the wrong order."], "structure": {"cell": {"a": 6.866, "c": 11.857}, "sites": [["Ti", "4c", 0, 0, 0], ["Ti", "16l", 0.1626, 0.6626, 0.1486], ["Ga", "8h", 0.3664, 0.8664, 0], ["Sn", "4a", 0, 0, 0.25]], "relaxed_in": "r²SCAN", "starting_structure": "a calculated one from the Alexandria database"}, "values": {"filled_shells": {"Ti 3d": {"electrons_per_atom": 2.9, "centre_eV": -1.39, "lower_mark_eV": -4.0, "upper_mark_eV": -0.3}, "Ga 4s": {"electrons_per_atom": 1.2, "centre_eV": -6.7, "lower_mark_eV": -8.6, "upper_mark_eV": -3.5}, "Ga 4p": {"electrons_per_atom": 2.6, "centre_eV": -2.46, "lower_mark_eV": -6.0, "upper_mark_eV": -0.9}, "Sn 5s": {"electrons_per_atom": 1.4, "centre_eV": -8.21, "lower_mark_eV": -9.1, "upper_mark_eV": -5.6}, "Sn 5p": {"electrons_per_atom": 3.3, "centre_eV": -2.89, "lower_mark_eV": -4.6, "upper_mark_eV": -1.3}}, "states_at_the_fermi_level_per_eV_per_atom": 0.66, "mean_states_per_eV_per_atom_in_ranges_from_the_fermi_level": {"−1.5 to 0 eV": 0.97, "−0.3 to 0 eV": 0.7, "0 to 0.3 eV": 0.65, "0 to 1.5 eV": 0.91}, "shares_at_the_fermi_level_percent": {"Ti 3d": 86, "Ga 4p": 7, "Sn 5p": 1, "the rest": 5}, "states_at_the_fermi_level_per_eV_per_atom_of_its_element": {"Ti 3d": 0.91, "Ga 4s": 0.013, "Ga 4p": 0.2, "Sn 5s": 0.005, "Sn 5p": 0.067}}, "ground_state": {"method": "r²SCAN", "program": "our DFT code", "energy_above_hull_meV_per_atom": 42, "magnetic_order": "ferromagnetic"}, "notes_on_the_results": {"notes": ["Within 1.5 eV of the Fermi level the density of states, per eV and atom and averaged over about 0.1 eV, is highest (1.52) at −1.00 eV. It stays above half of that from −1.83 to −0.53 eV, which reaches beyond those 1.5 eV. Within 1.5 eV of the Fermi level it is lowest (0.56) at +0.10 eV."]}, "run_times": {"this_property": ["Our DFT code, r²SCAN single point with density of states (16 atoms, 6×6×6 k-mesh, 11×11×11 k-mesh for the density of states, spin-polarised): 48 s on 16 vCPUs (AMD EPYC)."]}}